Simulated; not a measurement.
{"formula": "SbPoCl", "space_group": "P6_3mc", "property": "spin–orbit splittings at the band edges", "method": {"name": "r²SCAN with spin–orbit coupling", "program": "dft", "known_error": "In our tests on 11 semiconductors with no atom heavier than tellurium, r²SCAN's split-off energies were typically 5% under the measured ones (in Carrier and Wei, arXiv:cond-mat/0403409), while its gaps are usually too narrow, and its spin splittings have had only one test against measurement (Sakano et al., arXiv:1205.3005)."}, "notes": ["The bands, and so the gap, were made self-consistent with spin–orbit coupling, with no atom moved.", "Coordinates of k are in the reciprocal axes of the conventional cell.", "The remaining notes are on the crystal's structure and ground state.", "Nearly all the compounds of Po from which the hull is built are copies of like elements' compounds, so a missing competing phase is likelier than usual.", "The ground state's two gaps alone don't show whether spin–orbit coupling has inverted the bands.", "Without spin–orbit coupling, the gap in r²SCAN+rVV10 of a compound of Pb, Bi or Po can be far wider than the real one, as it is in PbTe and Bi₂Te₃.", "With spin–orbit coupling a gap in r²SCAN+rVV10 is usually too narrow, unless the bands are inverted, so it needn't be nearer the real one than the gap without."], "caution": "Some of these results are doubtful; see the notes after them.", "structure": {"cell": {"a": 4.219, "c": 12.374}, "sites": [["Sb", "2b", "1/3", "2/3", 0], ["Po", "2b", "1/3", "2/3", 0.3562], ["Cl", "2a", 0, 0, 0.1404]], "relaxed_in": "r²SCAN+rVV10", "starting_structure": "a calculated one, made by putting other elements into a structure from the Materials Project or the Crystallography Open Database, with its cell estimated from like compounds, by learned potentials and a fit to DFT's volumes"}, "values": {"r²SCAN_gap_without_the_coupling_eV": 0.57, "r²SCAN_gap_with_the_coupling_eV": 0.09, "valence_top_at": "near k = (0.01, 0, 0)", "conduction_bottom_at": "Γ", "valence_spin_splitting_meV": 63, "valence_spin_splitting_coefficient_α_eV_Å": 2.6, "conduction_spin_splitting_meV": 0, "conduction_spin_splitting_coefficient_α_eV_Å": 0.38}, "ground_state": {"method": "r²SCAN+rVV10", "program": "dft", "energy_above_hull_meV_per_atom": 0, "magnetic_order": "none"}, "notes_on_the_results": {"notes": ["In so narrow a gap the coupling may have inverted the bands, which this calculation doesn't check.", "r²SCAN's gap with the coupling, 0.09 eV, is well under HSE06's with spin–orbit coupling, 0.18, which can make the spin splittings many times too large.", "Without the coupling, neither edge is a threefold level that lies clear of the other bands, so no split-off energy is given.", "Spins at the valence edge: the band's two branches lie 63 meV apart. The edge lies 0.014 Å⁻¹ from Γ, where time reversal makes them meet, and 18 meV higher than the band there. Near Γ they part by 2αk, with a linear coefficient α of 2.61 eV Å across [0 0 1] and next to nothing along it. The spins circle round the point at right angles to k, in Rashba's pattern. Their component along any one axis makes up at most 50% of their squared length, with each direction of k weighted by its splitting squared. Rashba's pattern makes up 100% of the spins' squared length, with the same weights.", "Spins at the conduction edge: the band's two branches lie within 1 meV of each other. Near Γ they part by 2αk, with a linear coefficient α of 0.38 eV Å across [0 0 1] and next to nothing along it. The spins circle round the point at right angles to k, in Rashba's pattern. Their component along any one axis makes up at most 50% of their squared length, with each direction of k weighted by its splitting squared. Rashba's pattern makes up 100% of the spins' squared length, with the same weights."]}, "run_times": {"this_property": ["r²SCAN single point, 2 runs (6 atoms): 6 s (243 k-points) and 7 s (72 k-points) on 4 vCPUs (AMD EPYC).", "r²SCAN single point with band energies, 2 runs (6 atoms, 192 k-points): 6 s (bands at 3 k-points) and 17 s (bands at 87 k-points) on 4 vCPUs (AMD EPYC).", "r²SCAN+SOC single point with band energies (6 atoms, 147 k-points, with a search for the band edges over many further k-points): 53 s on 16 vCPUs (AMD EPYC).", "Together these used 17 vCPU-minutes."]}}